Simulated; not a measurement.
{"formula": "Mg2Ni2RhO6", "space_group": "C2/m", "property": "magnetic moments under pressure", "method": {"name": "r²SCAN+U (U = 2.4 eV on Ni), from cells of slightly less and more volume with the shape and atoms relaxed, at 0 K", "program": "dft", "known_error": "In our tests of r²SCAN on three strongly magnetic metals, the net moment's fall with pressure was within 12% of the measured one in two of them, but three times too small in YFe₂, and in 29 crystals whose d ln m/d ln V was 1 or more, another meta-GGA found no magnetic order in half, and typically differed by a factor of two in the rest."}, "notes": ["The remaining notes are on the crystal's structure and ground state.", "r²SCAN+U can choose the wrong magnetic order, or give one to a crystal that really has none."], "caution": "The crystal's structure or ground state is in some doubt; see the notes after the results.", "structure": {"cell": {"a": 5.239, "b": 8.764, "c": 5.122, "beta": 110.69}, "sites": [["Mg", "4g", 0, 0.1728, 0], ["Ni", "4h", 0, 0.3408, 0.5], ["Rh", "2c", 0, 0, 0.5], ["O", "4i", 0.23, 0, 0.262], ["O", "8j", 0.2286, 0.1713, 0.7351]], "relaxed_in": "r²SCAN+U (U = 2.4 eV on Ni)", "starting_structure": "a calculated one from the Alexandria database"}, "values": {"log_moment_slope_with_log_volume": 0.12, "hydrostatic_bulk_modulus_GPa": 153}, "ground_state": {"method": "r²SCAN+U", "program": "dft", "energy_above_hull_meV_per_atom": 88, "magnetic_order": "ferrimagnetic"}, "notes_on_the_results": {"notes": ["With 2% less and more volume (steps of 0.02 in ln V), and the shape and atoms relaxed, in the same magnetic order, the pressure changes by +3.24 and −2.88 GPa, which is a bulk modulus of 153 GPa. Each 1% of volume changes a by 0.39%, b by 0.26% and c by 0.37%, and the angles too.", "The integral of the spin density's size, which is 0.39 μB per atom, changes by −0.20% when squeezed and by +0.26% when stretched, so d ln m/d ln V is 0.12. The net moment doesn't change.", "The remaining notes are on the crystal's structure and ground state.", "The crystal comes out as a metal with its U, which suits insulators: a U favours moments, and an order of charges or orbitals that would open a gap can be missed.", "The ground state leaves out spin–orbit coupling, which is strong on Rh, and can change or remove the moments, and with them the order and any gap."]}, "run_times": {"this_property": ["r²SCAN+U relaxation in a fixed cell, 7 runs (11 atoms, 768 k-points, spin-polarised): from 30 s (5 steps) to 2.2 min (6 steps) on 16 vCPUs, summing to 6.5 min."]}}